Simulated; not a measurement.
{"formula": "VMoRu", "space_group": "P4/nmm", "property": "Bader charges", "method": {"name": "r²SCAN, with Bader's analysis of the density", "program": "our DFT code", "known_error": "In our tests on over 100 crystals, our DFT code's and VASP's mean charges of an element differed by 0.01 e in the median, and by about 0.3 e at most, in perchlorates, where our DFT code's match a calculation with all the electrons."}, "notes": ["A Bader charge is not an oxidation state: in a salt it's usually smaller, and in an alloy it also counts how the atoms share the space.", "Our own script averages the atoms' charges, and gives any maximum of the density on a bond between two like atoms of a non-metal or metalloid to those atoms.", "Electrons between the atoms, as in an electride, count as an atom's unless the density has a maximum there."], "structure": {"origin_choice": 2, "cell": {"a": 3.032, "c": 9.271}, "sites": [["V", "2c", 0.25, 0.25, 0.2424], ["Mo", "2c", 0.25, 0.25, 0.5828], ["Ru", "2c", 0.25, 0.25, 0.8994]], "relaxed_in": "r²SCAN", "starting_structure": "a calculated one from the Alexandria database"}, "values": {"mean_charges_e": {"V": 0.97, "Mo": -0.2, "Ru": -0.76}, "mean_basin_volumes_Å3": {"V": 9.7, "Mo": 15.8, "Ru": 17.1}}, "ground_state": {"method": "r²SCAN", "program": "our DFT code", "energy_above_hull_meV_per_atom": 85, "magnetic_order": "none"}, "run_times": {"this_property": ["Our DFT code, r²SCAN single point with Bader charges (6 atoms, 1,014 k-points): 14 s on 4 vCPUs (AMD EPYC)."]}}